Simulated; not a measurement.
{"formula": "Sr3TiNb4O15", "space_group": "Pc", "property": "Bader charges", "method": {"name": "r²SCAN, with Bader's analysis of the density", "program": "our DFT code", "known_error": "In our tests on over 100 crystals, our DFT code's and VASP's mean charges of an element differed by 0.01 e in the median, and by about 0.3 e at most, in perchlorates, where our DFT code's match a calculation with all the electrons."}, "notes": ["Sites are numbered by element in the order of the structure's list, and are given only where an element's atoms differ by 0.05 e or more.", "A Bader charge is not an oxidation state: in a salt it's usually smaller, and in an alloy it also counts how the atoms share the space.", "Our own script averages the atoms' charges, and gives any maximum of the density on a bond between two like atoms of a non-metal or metalloid to those atoms.", "The remaining notes are on the crystal's structure and ground state.", "The gap in r²SCAN is typically 20 to 30% too narrow, by our tests."], "structure": {"cell": {"a": 3.905, "b": 12.537, "c": 12.615, "beta": 90.23}, "sites": [["Sr", "2a", 0, 0.0315, 0], ["Sr", "2a", 0.0019, 0.3797, 0.6552], ["Sr", "2a", 0.9956, 0.2488, 0.369], ["Ti", "2a", 0.5103, 0.1769, 0.5719], ["Nb", "2a", 0.4892, 0.3318, 0.15], ["Nb", "2a", 0.4926, 0.0407, 0.276], ["Nb", "2a", 0.4937, 0.465, 0.4369], ["Nb", "2a", 0.5223, 0.2418, 0.8649], ["O", "2a", 0.4902, 0.1115, 0.4403], ["O", "2a", 0.4875, 0.4041, 0.8676], ["O", "2a", 0.4918, 0.0205, 0.6411], ["O", "2a", 0.4906, 0.2472, 0.0307], ["O", "2a", 0.4913, 0.3172, 0.5192], ["O", "2a", 0.4919, 0.1857, 0.2399], ["O", "2a", 0.4924, 0.3826, 0.3141], ["O", "2a", 0.4926, 0.4745, 0.0974], ["O", "2a", 0.4927, 0.0875, 0.8772], ["O", "2a", 0.4934, 0.2534, 0.7164], ["O", "2a", 0.9895, 0.1735, 0.5767], ["O", "2a", 0.9919, 0.0431, 0.3016], ["O", "2a", 0.9918, 0.3296, 0.176], ["O", "2a", 0.9921, 0.4504, 0.4597], ["O", "2a", 0.9971, 0.2425, 0.876]], "relaxed_in": "r²SCAN", "starting_structure": "a calculated one from the Alexandria database"}, "values": {"mean_charges_e": {"Sr": 1.66, "Ti": 2.33, "Nb": 2.89, "O": -1.26}, "charges_of_unlike_sites_e": {"O1": -1.31, "O2": -1.21, "O3": -1.26, "O4": -1.19, "O5": -1.31, "O6": -1.24, "O7": -1.24, "O8": -1.28, "O9": -1.29, "O10": -1.27, "O11": -1.28, "O12": -1.27, "O13": -1.24, "O14": -1.27, "O15": -1.2}, "mean_basin_volumes_Å3": {"Sr": 16.9, "Ti": 6.9, "Nb": 9.1, "O": 14.3}}, "ground_state": {"method": "r²SCAN", "program": "our DFT code", "energy_above_hull_meV_per_atom": 39, "magnetic_order": "none"}, "run_times": {"this_property": ["Our DFT code, r²SCAN single point with Bader charges (46 atoms, 84 k-points): 37 s on 16 vCPUs (AMD EPYC)."]}}